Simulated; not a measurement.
{"formula": "Hg3UTe2Br6", "space_group": "C2/m", "property": "band gap", "method": {"name": "HSE06, without phonons or spin–orbit coupling", "program": "dft", "known_error": "We have no test on such magnets, and in our tests on four magnetic dioxides of actinides HSE06 missed the measured gap by 0.3 eV on average."}, "notes": ["The least direct gap is taken within one spin.", "Spin–orbit coupling, which is left out, splits a partly filled f shell, and may change this gap markedly.", "Coordinates of k are in the reciprocal axes of the conventional cell.", "The remaining notes are on the crystal's structure and ground state.", "The ground state's moments on uranium are the spins alone, without the orbital moments that spin–orbit coupling brings. The real moments on uranium, and their order, may be quite different, or they may vanish.", "r²SCAN+U can choose the wrong magnetic order, or give one to a crystal that really has none."], "caution": "The crystal's structure or ground state is in some doubt; see the notes after the results.", "structure": {"cell": {"a": 16.521, "b": 8.022, "c": 7.162, "beta": 115.43}, "sites": [["Hg", "2a", 0, 0, 0], ["Hg", "4e", 0.25, 0.25, 0], ["U", "2d", 0, 0.5, 0.5], ["Te", "4i", 0.1827, 0, 0.15], ["Br", "4i", 0.4061, 0, 0.0623], ["Br", "8j", 0.1119, 0.2502, 0.4804]], "relaxed_in": "r²SCAN+U (U = 1 eV on uranium)", "starting_structure": "a calculated one from the Alexandria database"}, "values": {"band_gap_eV": 2.25, "gap_type": "indirect", "valence_top_at": "zone-boundary point k = (1, 0, 0)", "conduction_bottom_at": "Γ", "least_direct_gap_eV": 2.51, "least_direct_gap_at": "Γ", "band_gap_with_spin_orbit_eV": null, "sizes_of_the_largest_moments_within_atomic_spheres_μB": {"U": 1.93}}, "ground_state": {"method": "r²SCAN+U", "program": "dft", "energy_above_hull_meV_per_atom": 32, "band_gap_eV": 1.52, "band_gap_with_spin_orbit_eV": 1.41, "magnetic_order": "ferromagnetic", "kind_of_order_is_decided_in_this_method": false}, "notes_on_the_results": {"notes": ["Both edges belong to the majority spin.", "HSE06 with spin–orbit coupling isn't set up here for magnets. The change that the coupling makes in r²SCAN+U would leave a gap of 2.15 eV, but what it does to this partly filled shell there needn't hold in HSE06.", "The remaining notes are on the crystal's structure and ground state.", "The magnetic order is undecided, since the lowest states are too close to rank with confidence. The spins lie 7.2 Å or more apart and hardly couple, so they would be paramagnetic at all but the lowest temperatures.", "The gap depends on the order: in r²SCAN+U and on the same k-points, another state, with opposed spins and no net moment, has a gap that is 0.09 eV wider."]}, "run_times": {"this_property": ["HSE06 single point with band energies, 2 runs (12 atoms, 16 k-points, bands at 7 k-points, spin-polarised): 7.2 to 42 min each on 16 vCPUs (Intel Xeon).", "PBEsol+U single point, 3 runs (12 atoms, 6 k-points, spin-polarised): 11 s to 2.0 min each on 4 vCPUs (Intel Xeon), summing to 3.2 min.", "PBEsol+U search for the lowest filling of the orbitals (12 atoms, 6 k-points, spin-polarised, light settings): 3.0 min on 4 vCPUs (Intel Xeon).", "Together these used 14 vCPU-hours."]}}